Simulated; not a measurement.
{"material": "amorphous Sb₃₇Ga₁₇Te₄₀Se₆", "nominal_atomic_percent": {"Ga": 17.0, "Sb": 37.0, "Se": 6.0, "Te": 40.0}, "how_its_cells_were_made": "A learned potential (a NEP) cooled 6 melts of about 100 atoms (starting temperature 1200 K) at 0.7 K/ps, under 0.3 GPa, and another, PET-MAD, annealed them. VASP, in r²SCAN+rVV10 without spin, then relaxed each glass's atoms and volume at 0 K. The melts were cooled under a load, which was chosen to bring six trial glasses near their measured densities. So fast a quench leaves more disorder than a real glass has, and the composition may really crystallise or unmix.", "cell": "Number 5 of 6. One cell's values scatter about the glass's.", "atoms_in_the_cell": {"Ga": 17, "Sb": 37, "Se": 6, "Te": 40}, "structure": {"method": "A learned potential's quench, last relaxed in r²SCAN+rVV10 by our DFT code.", "cubic_cell_side_angstrom": 14.936, "positions_angstrom": {"Ga": [[2.04, 12.18, 13.61], [9.33, 6.66, 9.02], [12.23, 1.83, 1.59], [11.94, 4.2, 7.69], [9.43, 14.39, 0.56], [3.36, 2.28, 9.34], [4.74, 12.22, 1.55], [2.04, 10.49, 2.31], [14.07, 9.75, 0.06], [13.92, 3.63, 4.3], [4.49, 10.16, 10.82], [0.95, 4.74, 7.36], [12.88, 13.39, 13.49], [11.05, 7.73, 6.14], [14.78, 11.04, 8.58], [5.67, 0.84, 6.37], [13.27, 7.45, 9.62]], "Sb": [[4.87, 4.23, 8.43], [6.41, 8.73, 0.37], [13.54, 14.46, 8.34], [2.57, 8.47, 5.52], [8.01, 2.7, 1.7], [1.48, 0.77, 5.8], [8.75, 7.02, 0.37], [0.58, 3.4, 14.55], [7.65, 13.31, 7.91], [14.02, 13.83, 5.54], [2.73, 1.88, 11.84], [12.29, 5.75, 0.69], [2.7, 0.49, 1.67], [9.69, 0.3, 7.19], [11.39, 9.34, 12.2], [2.74, 13.34, 7.16], [10.29, 14.48, 4.47], [5.18, 9.74, 5.72], [11.22, 12.07, 5.85], [6.52, 4.12, 10.75], [6.99, 0.29, 11.55], [6.45, 7.17, 6.24], [6.09, 12.84, 12.95], [10.34, 2.54, 3.41], [5.38, 2.39, 12.81], [4.25, 5.68, 2.79], [8.32, 6.51, 3.24], [7.9, 14.9, 2.74], [9.8, 5.27, 11.26], [0.19, 5.77, 1.24], [6.39, 6.72, 11.96], [11.78, 10.15, 3.59], [5.85, 7.97, 3.08], [3.86, 5.89, 5.7], [10.72, 0.26, 11.12], [8.6, 12.13, 14.3], [8.45, 9.43, 12.9]], "Se": [[0.87, 4.93, 4.97], [14.44, 2.1, 2.53], [3.33, 12.22, 11.54], [3.31, 10.69, 0.17], [2.25, 8.19, 2.93], [13.7, 5.86, 7.83]], "Te": [[14.51, 11.34, 12.86], [12.01, 3.27, 14.34], [7.16, 11.15, 1.84], [14.49, 11.23, 2.14], [11.11, 8.66, 8.7], [10.64, 12.56, 12.19], [11.42, 9.58, 0.07], [0.41, 11.39, 5.99], [9.24, 8.96, 4.57], [4.63, 0.05, 8.73], [1.07, 14.41, 14.55], [4.03, 2.05, 4.72], [1.66, 4.46, 12.14], [0.5, 8.85, 9.82], [6.33, 3.84, 3.77], [0.59, 7.75, 14.21], [7.09, 10.96, 10.87], [13.35, 0.57, 12.02], [6.45, 5.49, 14.57], [1.01, 13.35, 9.48], [6.19, 13.37, 5.54], [12.04, 14.09, 1.02], [3.3, 12.27, 3.71], [3.84, 10.39, 8.27], [8.94, 10.99, 7.3], [11.24, 3.26, 10.01], [3.87, 7.93, 12.03], [7.78, 2.31, 6.95], [9.83, 5.43, 6.69], [6.96, 7.8, 8.92], [12.36, 11.97, 8.94], [2.71, 6.06, 8.84], [11.74, 5.09, 3.39], [3.18, 3.08, 0.72], [0.95, 2.2, 8.2], [5.2, 14.6, 0.58], [12.33, 6.59, 12.01], [9.1, 1.22, 13.35], [12.65, 2.27, 6.14], [13.3, 8.21, 4.94]]}}, "density": {"method": "The volume that VASP's r²SCAN+rVV10 gave after the learned potential's quench.", "known_error": "It was about 4% under the measured density in 32 chalcogenide glasses and films.", "g_per_cm3": 5.62}, "thermal_conductivity": {"method": "Calculated by the harmonic theory of Allen and Feldman, in r²SCAN+rVV10 without spin, by our plane-wave PAW DFT code. That relaxed the cell's atoms again at its volume, to 0.003 eV/Å, and found its force constants by perturbation theory, at 420 eV and Γ. They were interpolated to 4×4×4 wavevectors. The long-ranged forces of the Born charges are left out in this cell, where the filled and empty levels at that k-point, which may be a defect's, lie within 0.5 eV, and the levels there are smeared by 0.05 eV. A mode's diffusivity sums its couplings to the others by the heat flux, and we gave that sum's delta function a Gaussian's standard deviation of 0.31 meV, which is four spacings of the lower half of the modes. The modes have Bose–Einstein statistics, and the structure is frozen at every temperature. Anharmonicity, the long free paths of sound waves, any electrons' heat and a film's interfaces are left out.", "known_error": "It usually reads low, and it failed its check on changes. For about 35 chalcogenide glasses and films at room temperature, it gave a median of about 0.75 of the measured value, and 0.6 to 1.15 for eight in ten. Most bulk selenides read about 0.7, as did Ge₂Sb₂Te₅, the best-measured film, while one laboratory's films and two Te-rich glasses mostly read high. It followed the changes among bulk Ge–Ga–Se glasses, but among like tellurides it did worse than assuming none. Other temperatures are unchecked, and many such glasses soften or crystallise below 600 K.", "at_300_k_w_per_m_k": 0.135, "along_x_y_and_z_at_300_k_w_per_m_k": [0.14, 0.146, 0.119], "by_temperature_w_per_m_k": {"100 K": 0.127, "150 K": 0.132, "200 K": 0.134, "250 K": 0.135, "300 K": 0.135, "400 K": 0.136, "500 K": 0.136, "600 K": 0.136}}, "run_times": ["r²SCAN+rVV10 relaxation, perturbation theory and Allen–Feldman sums in our DFT code (100 atoms): 4,431 s on 16 vCPUs (AMD EPYC)."]}